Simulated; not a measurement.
{"formula": "GaNbO4", "space_group": "C2/m", "property": "electronic permittivity and Born charges", "method": {"name": "HSE06 perturbation theory, with the ions held, on the structure from r²SCAN", "program": "dft", "known_error": "In our tests of HSE06 on 19 crystals without moments, the electronic permittivity was typically 2% from the measured one, and at worst 35% too low."}, "notes": ["The indices and the reflectance, at normal incidence, hold well below the gap and above the vibrations, and the polarisability is by Clausius and Mossotti's relation. A single permittivity is a mean over directions, and the single index and the reflectance follow from the mean electronic permittivity. The principal indices are listed lowest first, and the birefringence is their spread.", "Tensors have x along a and y in the plane of a and b, and a Born tensor is that of the atom at its site's listed position, with a row for each direction of the field. An element's sites are numbered in the structure's order.", "The structure's stability wasn't tested in HSE06.", "The remaining notes are on the crystal's structure and ground state.", "In a wide-gap oxide of Ti, V, Nb, Ta, Mo or W, the gap in r²SCAN is typically 0 to 15% below the measured edge of absorption, by our tests."], "structure": {"cell": {"a": 12.491, "b": 3.795, "c": 6.622, "beta": 107.9}, "sites": [["Ga", "4i", 0.1976, 0, 0.316], ["Nb", "4i", 0.1035, 0, 0.7323], ["O", "4i", 0.0543, 0, 0.3649], ["O", "4i", 0.1379, 0, 0.0162], ["O", "4i", 0.259, 0, 0.6454], ["O", "4i", 0.3622, 0, 0.2979]], "relaxed_in": "r²SCAN", "starting_structure": "a calculated one from the Materials Project"}, "values": {"electronic_permittivity": 3.97, "refractive_index": 1.99, "principal_refractive_indices": [1.936, 2.012, 2.031], "birefringence": 0.095, "reflectance_below_the_gap": 0.11, "electronic_polarisability_Å3_per_formula_unit": 8.87, "electronic_permittivity_tensor": [[3.83, 0, 0.13], [0, 4.12, 0], [0.13, 0, 3.97]], "born_charges_e": [{"site": "Ga", "mean": 3.75, "tensor": [[3.98, 0, -0.37], [0, 3.25, 0], [0.06, 0, 4.03]]}, {"site": "Nb", "mean": 5.83, "tensor": [[4.97, 0, 0.88], [0, 6.97, 0], [0.41, 0, 5.57]]}, {"site": "O1", "mean": -2.36, "tensor": [[-3.75, 0, -0.81], [0, -1.08, 0], [-0.75, 0, -2.26]]}, {"site": "O2", "mean": -2.14, "tensor": [[-0.98, 0, -0.2], [0, -1.13, 0], [0.04, 0, -4.31]]}, {"site": "O3", "mean": -2.36, "tensor": [[-2.51, 0, 0.43], [0, -2.57, 0], [0.2, 0, -2.01]]}, {"site": "O4", "mean": -2.72, "tensor": [[-1.72, 0, 0.07], [0, -5.43, 0], [0.03, 0, -1.02]]}]}, "ground_state": {"method": "r²SCAN", "program": "dft", "energy_above_hull_meV_per_atom": 0, "magnetic_order": "none"}, "run_times": {"this_property": ["HSE06 single point (12 atoms, 16 k-points): 6 s on 16 vCPUs (AMD EPYC).", "HSE06 DFPT permittivity and Born charges with their ground state (12 atoms, 16 k-points, further k-points of its own for the field's response): 37 s on 16 vCPUs (AMD EPYC).", "Together these used 11 vCPU-minutes."]}}